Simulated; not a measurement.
{"formula": "Zn2MoO4(TeO3)", "space_group": "P2_1", "property": "lattice thermal conductivity", "of": {"temperature_K": 600}, "method": {"name": "the phonons' Boltzmann equation with three-phonon, four-phonon and isotope scattering, and wave-like tunnelling between branches, on forces from r²SCAN", "program": "The DFT code, phono3py 4.13 and FourPhonon 1.3, with our own scripts for the force constants", "known_error": "In our tests near 300 K, some in PBEsol, crystals that were too anharmonic for this method or had imaginary modes came out at 0.3 to 4 times the measured value."}, "notes": ["An element's sites are numbered in the order in which the structure lists them.", "Wavevectors q are in the reciprocal axes of the conventional cell.", "The values leave out spin–orbit coupling.", "The remaining notes are on the crystal's structure and ground state.", "In a wide-gap oxide of Ti, V, Nb, Ta, Mo or W, the gap in r²SCAN is typically 0 to 15% below the measured edge of absorption, by our tests."], "caution": "Some of these results are doubtful; see the notes after them.", "structure": {"cell": {"a": 5.163, "b": 8.43, "c": 7.267, "beta": 99.53}, "sites": [["Zn", "2a", 0.0233, 0, 0.2616], ["Zn", "2a", 0.4476, 0.176, 0.9859], ["Mo", "2a", 0.4227, 0.67, 0.4832], ["Te", "2a", 0.0141, 0.8886, 0.8574], ["O", "2a", 0.1882, 0.346, 0.954], ["O", "2a", 0.2057, 0.6972, 0.8689], ["O", "2a", 0.2212, 0.5204, 0.5522], ["O", "2a", 0.2454, 0.8484, 0.4473], ["O", "2a", 0.2522, 0.9891, 0.0487], ["O", "2a", 0.2872, 0.1935, 0.3453], ["O", "2a", 0.4966, 0.1096, 0.7337]], "relaxed_in": "r²SCAN", "starting_structure": "a measured one from the Crystallography Open Database"}, "values": {"conductivity_W_per_m_K": null}, "ground_state": {"method": "r²SCAN", "program": "dft", "energy_above_hull_meV_per_atom": 0, "magnetic_order": "none"}, "notes_on_the_results": {"notes": ["The conductivity isn't settled, since at 600 K the calculated widths of its phonons are on average 9.6% of their frequencies, and we trust this perturbation theory only up to 8%. The fitted force constants give no imaginary phonon.", "The solution itself came to 1.02 W/(m K), as a mean over directions. That and the figures below may be far off, and count as no values. In our tests, crystals that were too anharmonic mostly came out at 0.4 to 0.9 times their measured conductivities, but CuI at 4 times. The force constants were fitted to the forces in 142 randomly displaced supercells, with Born charges found by perturbation theory with r²SCAN.", "By direction, the solution came to 1.14 W/(m K) along a, 0.97 along b and 0.97 along c.", "The heat capacity is 2.69 MJ/(m³ K). In displacements as large as classical thermal motion's, the cubic forces are 21% of the harmonic ones. The strongest bonds set that figure, which says little of a loosely held atom. Over all the modes, most of which carry little heat, the phonons' widths are on average 9.6% of their frequencies. Four-phonon collisions make 26% of the scattering of those that carry the heat.", "Half of the heat is carried by phonons below 37 cm⁻¹, and nine tenths below 267, in a spectrum that reaches 941 and whose widest gap runs from 551 to 662. Half is carried by free paths of over 6.8 nm, in modes that hold 0.48% of the heat capacity. Half is carried by phonons that are faster than 2.1 km/s, and half by those that live longer than 2.7 ps. These medians follow whichever modes still carry the heat, so more scattering can raise them.", "By frequency, in steps of 100 cm⁻¹ from zero, the shares of the heat are 83, 6, 2, 1, 0, 1, 0 and 2%, with 4% above 800. By branch, counted from the lowest at each wavevector, the first 6 carry 26, 26, 21, 3, 2 and 1%, and the other 60 together 20%.", "These are the 8 modes with the largest shares of the heat on this mesh of 315 wavevectors, each with its number of equivalent wavevectors, its frequency, speed and lifetime, and their joint share: branch 3 at q = (0, 0, 1/7), ×2, 29 cm⁻¹, 4.2 km/s, 7.9 ps, 3.9%; branch 3 at q = (1/9, 0, 0), ×2, 36 cm⁻¹, 4.6 km/s, 5.2 ps, 3.5%; branch 2 at q = (1/9, 0, 0), ×2, 17 cm⁻¹, 2.3 km/s, 17 ps, 2.9%; branch 1 at q = (0, 1/5, 0), ×2, 17 cm⁻¹, 2.2 km/s, 15 ps, 2.7%; branch 3 at q = (1/9, 1/5, 0), ×4, 45 cm⁻¹, 3.9 km/s, 2.7 ps, 2.3%; branch 1 at q = (1/9, 1/5, 0), ×4, 21 cm⁻¹, 2.0 km/s, 9.7 ps, 2.3%; branch 2 at q = (0, 1/5, 1/7), ×4, 23 cm⁻¹, 2.2 km/s, 7.5 ps, 2.1%; branch 1 at q = (0, 1/5, 1/7), ×4, 20 cm⁻¹, 1.9 km/s, 10 ps, 2.0%. The modes nearest Γ also stand for the longer waves that the mesh misses, so their shares, and those of the lowest frequencies, depend on the mesh. The four-phonon rates are sampled at random, so the lifetime and share of a mode that is scattered mostly that way can be far off.", "It would be 19% higher without four-phonon scattering, the same with one isotope of each element, and the same by relaxation times, which treat every collision as resisting the flow. Tunnelling between modes gives 53% of it, or 0.55 W/(m K), which is left out of the shares of the heat above. Our own correction for the longest sound waves, which phono3py's mesh samples poorly, gives 8% of the conductivity. In grains of 100 nm, whose walls scatter every phonon, it is 0.97 W/(m K), or 95% as much. Of the heat in those grains, tunnelling aside, half is carried below 40 cm⁻¹ and nine tenths below 303, and the lowest three branches carry 70%. With the bulk crystal's tunnelling, the conductivity within such a grain is 1.07 W/(m K) along a, 0.92 along b and 0.92 along c. Tunnelling isn't calculated again for the mean values without four-phonon scattering, with one isotope of each element and in grains, but is held at 0.55 W/(m K).", "By the fitted force constants, the lowest optical mode at Γ is 64 cm⁻¹, with 34% of its kinetic energy on O, 30% on Mo, 25% on Te and 11% on Zn; and the lowest mode of the waves that double the cell, at q = (0, 0, 1/2), is 42 cm⁻¹, moving the atoms mostly along a, with 48% of its kinetic energy on Te, 24% on O and 23% on Zn (19% on Zn2).", "At 600 K its phonons are strongly damped. Heat then also shifts their frequencies, which is left out, and can change the value by a third or more.", "A separate calculation of its harmonic spectrum, by frozen waves, found no imaginary mode at its own wavevectors."]}, "run_times": {"this_property": ["Drawing of randomly displaced supercells: 3 s on 4 vCPUs (Intel Xeon).", "r²SCAN single point, 134 runs: from 10 s (66 atoms, 6 k-points) to 46 s (110 atoms, 6 k-points) on 16 vCPUs (AMD EPYC), summing to 41 min.", "r²SCAN single point, 12 runs (66 atoms, 4 k-points): 24 to 28 s each on 4 vCPUs (AMD EPYC), summing to 5.3 min.", "r²SCAN DFPT permittivity and Born charges with their ground state (22 atoms, 36 k-points, further k-points of its own for the field's response): 42 s on 16 vCPUs (Intel Xeon).", "phono3py and FourPhonon, phonon Boltzmann transport with three-phonon scattering and randomly sampled four-phonon processes, after a fit of force constants to given forces (22 atoms, 315 three-phonon q-points): 18 min on 16 vCPUs (AMD EPYC).", "Together these used 16 vCPU-hours."]}}